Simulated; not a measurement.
{"formula": "CaLaAgSe2S", "space_group": "Cmcm", "property": "orbital make-up of the electronic states", "method": {"name": "r²SCAN+rVV10, with Löwdin's projections of the states", "program": "our DFT code", "known_error": "In our tests on 61 crystals, our DFT code and VASP agreed within 0.05 eV on a centre and 1 point on a share nine times in ten, but another choice of orbitals often changes a share by 10 to 60% of itself, and typically moves a centre by 0.1 eV, or by 0.3 for an early metal's d and 0.7 for a metal's p."}, "notes": ["Our DFT code projects the states on free atoms' orbitals, made orthogonal by Löwdin's method, and our own script averages over energy, so counts and shares are approximate.", "A shell's centre is the mean energy of the middle 80% of its filled states, over all its element's atoms, and its marks are the means around their 10% and 90% points. Its count includes its share of the bonds, so a formally empty shell has one too.", "Energies are from the valence-band top, and states are counted down to −12 eV, or −17 for La 5d, Se 4p and S 3p. A shell may have gaps between its marks, so its centre is a mean and needn't be a level. Weight in a distant band can pull a mark far out, and the centre too.", "The shares of the highest filled and the lowest empty state are means over any states that are degenerate with them. Those within 0.3 eV can differ, since a flatter band nearby can outweigh that state.", "The rest of the states lies in shells that aren't named, such as most elements' outer s, or in no orbital, as between the atoms. Most metals' empty p shells aren't projected on, so their neighbours' counts and shares take in part of that weight.", "The empty d shell of Ca is projected on for the shares, and not for the counts.", "The d shells of Ca and La are wide enough to take in part of the neighbours' states, so their weight in the filled states can be too high.", "The f shell of La is empty in the free atom, so its count is mixed in from other states, and its weight in the filled states depends much on the projection.", "r²SCAN puts the empty f levels of La too low, so their share of the lowest empty states can be too high.", "These states are calculated without spin–orbit coupling, which would split Se 4p.", "The remaining notes are on the crystal's structure and ground state.", "r²SCAN+rVV10 puts Cu's and Ag's filled d levels too high, so such a compound's gap is typically 0.6 to 1.1 eV too narrow, and can close."], "values": {"filled_shells": {"Ag 4d": {"electrons_per_atom": 9.8, "centre_eV": -4.0, "lower_mark_eV": -4.8, "upper_mark_eV": -1.7}, "La 5d": {"electrons_per_atom": 1.9, "centre_eV": null, "lower_mark_eV": null, "upper_mark_eV": -0.9}, "La 4f": {"electrons_per_atom": 0.2, "centre_eV": -1.31, "lower_mark_eV": -3.7, "upper_mark_eV": -0.4}, "Se 4p": {"electrons_per_atom": 4.9, "centre_eV": -1.94, "lower_mark_eV": -4.0, "upper_mark_eV": -0.6}, "S 3p": {"electrons_per_atom": 5.0, "centre_eV": -2.7, "lower_mark_eV": -4.8, "upper_mark_eV": -0.9}}, "shares_within_0.3_eV_of_the_valence_band_top_percent": {"Se 4p": 59, "S 3p": 14, "Ag 4d": 13, "La 5d": 5, "La 4f": 4, "Ca 3d": 1, "the rest": 4}, "shares_within_0.3_eV_of_the_conduction_band_bottom_percent": {"La 5d": 63, "Ca 3d": 16, "Se 4p": 7, "La 4f": 3, "Ag 4d": 2, "S 3p": 2, "the rest": 6}, "shares_of_the_highest_filled_state_percent": {"Se 4p": 65, "Ag 4d": 12, "S 3p": 11, "La 4f": 7, "the rest": 4}, "shares_of_the_lowest_empty_state_percent": {"La 5d": 64, "Ca 3d": 18, "Se 4p": 6, "Ag 4d": 4, "S 3p": 3, "the rest": 5}}, "structure": {"cell": {"a": 4.146, "b": 13.298, "c": 10.811}, "sites": [["Ag", "4c", 0, 0.4811, 0.25], ["Ca", "4c", 0, 0.7461, 0.25], ["La", "4a", 0, 0, 0], ["Se", "8f", 0, 0.3483, 0.072], ["S", "4c", 0, 0.0948, 0.25]], "relaxed_in": "r²SCAN+rVV10", "starting_structure": "a calculated one from the Open Quantum Materials Database"}, "ground_state": {"method": "r²SCAN+rVV10", "program": "our DFT code", "energy_above_hull_meV_per_atom": 96, "magnetic_order": "none"}, "notes_on_the_results": {"notes": ["Part of La 5d lies far down, among the s bands, which pull its lower mark down to −11.0 eV, and can pull its centre too, which comes out at −3.19 eV, so neither is given as a value."]}, "run_times": {"this_property": ["Our DFT code, r²SCAN+rVV10 single point with density of states, 2 runs (12 atoms, 147 k-points, 980-point k-mesh for the density of states): 35 s each on 16 vCPUs (AMD EPYC).", "Of these, the runs added for the analysis of the shells (methods run: r²SCAN+rVV10) used 9.3 vCPU-minutes.", "Of these, the runs added for the analysis of the band edges (methods run: r²SCAN+rVV10) used 9.3 vCPU-minutes.", "A calculation may also rest on runs that weren't added for it."]}}